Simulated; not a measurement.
{"formula": "Y3BiSb2", "space_group": "P-3m1", "property": "plasma frequency and Fermi velocity", "method": {"name": "r²SCAN+rVV10", "program": "The DFT code and BoltzTraP2 26.3.1", "known_error": "In our tests on 28 metals, its plasma frequencies missed the measured ones by 13% in the median and were mostly too high, most of all in the magnets Fe and FeSn, at 1.7 and 2.6 times the measured."}, "notes": ["BoltzTraP2 interpolated the bands from 119 irreducible k-points. The sums over the Fermi surface are at 300 K, without spin–orbit coupling. The plasma frequency is Drude's, unscreened. All electrons are taken to have one mean free path λ, which isn't calculated. Correlations that make electrons heavier are left out."], "values": {"plasma_frequency_eV": 2.26, "rms_fermi_velocity_1e5_m_per_s": 7.19, "resistivity_times_mean_free_path_1e-16_ohm_m2": 70.8, "lowest_plasma_frequency_eV": 2.23, "highest_plasma_frequency_eV": 2.27, "resistivity_times_mean_free_path_along_best_axis_1e-16_ohm_m2": 69.8, "resistivity_times_mean_free_path_along_worst_axis_1e-16_ohm_m2": 72.8}, "structure": {"cell": {"a": 4.394, "c": 10.784}, "sites": [["Y", "1a", 0, 0, 0], ["Y", "2d", "1/3", "2/3", 0.3288], ["Bi", "1b", 0, 0, 0.5], ["Sb", "2d", "1/3", "2/3", 0.835]], "relaxed_in": "r²SCAN+rVV10", "starting_structure": "a calculated one from the Open Quantum Materials Database"}, "ground_state": {"method": "r²SCAN+rVV10", "program": "dft", "energy_above_hull_meV_per_atom": 0, "magnetic_order": "none"}, "notes_on_the_results": {"notes": ["The plasma frequency is 2.27 eV in the ab plane and 2.23 along c, with a root mean square of 2.26. On their own k-mesh, these sums have 0.11 states per eV and atom at the Fermi level.", "The resistivity times λ is 69.8 × 10⁻¹⁶ Ω m² in the ab plane and 72.8 along c, with a harmonic mean of 70.8."]}, "run_times": {"this_property": ["r²SCAN+rVV10 single point with band energies (6 atoms, 243 k-points, bands at 60 k-points): 12 s on 4 vCPUs (AMD EPYC).", "r²SCAN+rVV10 single point with band energies, 2 runs (6 atoms, 243 k-points): 5 s (bands at 119 k-points) and 10 s (bands at 320 k-points) on 16 vCPUs (AMD EPYC).", "BoltzTraP2, band interpolation and Boltzmann transport, 2 runs (6 atoms, 4 bands): 5 s (60 irreducible k-points) and 5 s (119 irreducible k-points) on 4 vCPUs (AMD EPYC).", "Together these used 5.5 vCPU-minutes."]}}